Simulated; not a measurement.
{"fragment": "CH3N(CH3)CH2C", "formula": "C4H8N", "face": "NiAl(110)", "about": "Part of a network of reactions for the thermal atomic layer deposition of NiAl on itself. The slab was cut from the crystal at rev-vdW-DF2's lattice (a = 2.881 Å), and is 6.2 Å thick, with its lowest 50% of atoms held and Al and Ni outermost. In rev-vdW-DF2 it had the lowest surface energy of 8 endings of 5 low-index faces that aren't polar, each in its smallest cell, at chemical potentials midway between those of the film's equilibria with its two neighbouring solids. In rev-vdW-DF2's tests of this slab with Cl, CO and an adatom, a finer k-mesh than the energies' moved an energy of adsorption by up to 0.02 eV (1.2%), a wider cell (where the site was the same) by 0.01 eV (1.1%), and more held layers by 0.04 eV (2.9%), where the percentages are of those energies' mean size.", "method": "Plane-wave PAW DFT. rev-vdW-DF2 made the structures and vibrations, from starts that learned potentials proposed, and r²SCAN+rVV10, optB88-vdW and RPBE are single points on those structures. optB88-vdW is close kin to rev-vdW-DF2, so their agreement shows little, and RPBE has no dispersion, so it binds large fragments too weakly. A star marks what is adsorbed. Each fragment is alone in its cell on a clean face, where a film that grows is crowded and rough. Energies are electronic, with no zero-point energy unless they say so. The slab is Al32Ni32, with its lowest 32 atoms held, in a cell of 0.94 nm² by 22.5 Å, with a dipole correction. Its k-mesh is 2×2 shifted for structures and 3×3 for energies, which are extrapolated from a Gaussian smearing of 0.2 eV. Each energy had a search for lower electronic states. rev-vdW-DF2's also tested for a magnet, and the other methods have spin only where it found one. Free molecules and solids were relaxed in rev-vdW-DF2 too, in cells and meshes of their own, and each method has one cutoff for them and the slab. Atoms count as bonded within 1.22 times the sum of their covalent radii plus 0.1 Å, and hollows of different stacking aren't told apart. Wavenumbers are with the slab held still, so by the reduced mass the stretch of a bond to one of its atoms is too low, by up to about half where that atom is much the lighter.", "search": "The learned potential PET-MAD relaxed 112 starts, which were made by docking it at random sites. It then tried 96 changes to the lowest. Another learned potential relaxed 144 more starts. DFT relaxed 2 of the proposed structures.", "known_errors": ["Against 9 binding energies of H, O and small molecules on Ru, Rh and Ir, derived from measurements, the mean absolute error was 0.33 eV (29% of the mean size) in rev-vdW-DF2, 0.49 (43%) in r²SCAN+rVV10, 0.33 (29%) in optB88-vdW and 0.29 (25%) in RPBE. In rev-vdW-DF2, all of them were too strong. RPBE's error is mostly that of NH₃ and two alkanes, which it binds too weakly or not at all. In rev-vdW-DF2, 7 differences between them of over 0.2 eV (0.61 on average) were 25% off, and 100% had the right sign. So rev-vdW-DF2 missed our pass mark (0.2 eV and 25%, with differences under 50% off and 85% right in sign). Trends between faces are barely tested. No measured case had a halogen, a precursor or a large ligand, or was on Mo or a compound.", "A random 75 early fragments were searched again, about three times as hard and from another seed. In rev-vdW-DF2 that found a state over 0.1 eV lower (3% of a mean formation energy) in 6 of them, by at most 0.8 eV. The larger ones among them had had about 50 to 65 starts on PET-MAD, where later ones have 112."], "first_starts_that_became_something_else_on_PET-MAD": {"CH3N(CH3)CHC* + H*": 4, "cyclo[CCH2N(CH3)2]*": 4}, "formation_energy_eV": {"reaction": "4 CH4(g) + NH3(g) → CH3N(CH3)CH2C* + 5.5 H2(g)", "rev-vdW-DF2": 3.73, "r²SCAN+rVV10": 4.14, "optB88-vdW": 3.67, "RPBE": 5.53, "range": "1.86 eV, 44% of their mean size (0.47 eV without RPBE)", "signs": "agree"}, "in_rev-vdW-DF2": {"bonded": "C to 2 Al and 2 Ni; N to 1 Al", "bonds_to_the_slab_Å": {"C1–Ni(s)": [1.96, 1.96], "C1–Al(s)": [2.03, 2.2], "N5–Al(s)": [2.14]}, "own_bonds_Å": {"C1–C2": 1.52, "C2–N5": 1.52, "N5–C6": 1.48, "N5–C10": 1.48}, "bader_charge_e": -1.45, "bader_charges_e": {"C1": -1.34, "C2": 0.27, "N5": -1.1, "C6": 0.3, "C10": 0.29}, "work_function_eV": {"clean": 4.89, "with_it": 3.74}, "d_band_centre_of_the_bonded_atoms_when_clean_eV": -1.53, "largest_move_of_a_slab_atom_Å": 0.3, "wavenumbers_cm-1": "69 113 117 195 199 272 283 340 418 423 445 501 598 794 917 944 996 1005 1073 1094 1157 1217 1240 1268 1379 1402 1420 1427 1430 1440 1449 2903 2907 2913 2946 2985 2987 3014 3014", "poses_and_their_eV_above_it_on_the_structures_mesh": [["C to 2 Al and 2 Ni; N to 1 Al", 0.0], ["C to 2 Al and 2 Ni; N to 1 Al", 0.53]], "structure_Å": "C1 0.00 0.00 0.87; C2 -0.32 0.23 2.34; H3 -0.52 -0.71 2.88; H4 0.50 0.76 2.87; N5 -1.56 1.09 2.40; C6 -1.32 2.38 3.08; H7 -1.14 2.23 4.16; H8 -0.43 2.87 2.64; H9 -2.19 3.04 2.93; C10 -2.69 0.41 3.07; H11 -2.48 0.30 4.15; H12 -2.82 -0.59 2.63; H13 -3.61 0.99 2.92; Al(s) -1.73 1.22 0.27; Al(s) 1.52 -1.07 0.06; Ni(s) -1.12 -1.31 -0.05; Ni(s) 0.86 1.49 -0.05"}, "run_times": ["a search for a fragment's poses with the learned potential PET-MAD (77 atoms): 466 s on 16 vCPUs (AMD EPYC).", "relaxations with a learned potential, and not DFT (77 atoms): 22 s on one shared H100.", "rev-vdW-DF2 relaxation of a slab, 3 runs (64 to 77 atoms): 23 to 94 s each on 16 vCPUs (AMD EPYC).", "rev-vdW-DF2 single point on a slab, with a search for lower electronic states, 3 runs (64 to 77 atoms): 11 to 148 s each on 16 vCPUs (AMD EPYC).", "r²SCAN+rVV10 single point on a slab, with a search for lower electronic states, 2 runs (64 to 77 atoms): 71 to 91 s each on 16 vCPUs (AMD EPYC).", "optB88-vdW single point on a slab, with a search for lower electronic states, 2 runs (64 to 77 atoms): 18 to 50 s each on 16 vCPUs (AMD EPYC, Intel Xeon).", "RPBE single point on a slab, with a search for lower electronic states, 2 runs (64 to 77 atoms): 17 to 25 s each on 16 vCPUs (AMD EPYC).", "rev-vdW-DF2 force constants of an adsorbate by finite differences in the DFT code, 3 runs (77 atoms): 248 to 1,426 s each on 16 vCPUs (AMD EPYC, Intel Xeon)."]}